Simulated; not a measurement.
{"formula": "LiTlCa2Cl6", "space_group": "R3", "property": "relaxed structure and formation energy", "method": {"name": "r²SCAN+rVV10", "program": "our DFT code"}, "notes": ["A learned potential took the relaxation's first steps, and DFT finished it. No distortion of lower symmetry was looked for, except any that an order of spins or orbitals brings, so the crystal may be unstable against one.", "The values with spin–orbit coupling rest on a further run, with no atom moved. All the others leave it out. In our tests on six compounds, our DFT code and VASP differed by 0.01 eV per atom on average in the coupling's effect on the formation energy.", "The hull is built from a list of measured and predicted phases of these elements, in the same method. Most of those were relaxed by a learned potential and then loosely by DFT, which in a few left the potential's cell as it was.", "Without spin–orbit coupling, which lowers free atoms of Tl, Pb, Bi and Po, the cohesive energy is too high.", "A label such as Ca1 counts that element's sites, in the structure's order.", "The formation energy is relative to bcc Li, hcp Tl, fcc Ca and Cl₂ molecules.", "Our list of phases has no other structure of this formula, so none was compared.", "Without spin–orbit coupling, the gap in r²SCAN+rVV10 of a halide of Tl or Pb is typically about 10% too narrow.", "With spin–orbit coupling a gap in r²SCAN+rVV10 is usually too narrow, so it needn't be nearer the real one than the gap without."], "structure": {"cell": {"a": 7.03, "c": 18.671}, "sites": [["Li", "3a", 0, 0, 0], ["Tl", "3a", 0, 0, 0.4654], ["Ca", "3a", 0, 0, 0.1939], ["Ca", "3a", 0, 0, 0.6786], ["Cl", "9b", 0.0063, 0.34, 0.2649], ["Cl", "9b", 0.0949, 0.7414, 0.7593]], "relaxed_in": "r²SCAN+rVV10", "before_relaxation": {"source": "a calculated one from the Alexandria database", "space_group": "R3", "cell": {"a": 7.155, "c": 19.045}, "sites": [["Li", "3a", 0, 0, 0], ["Tl", "3a", 0, 0, 0.4647], ["Ca", "3a", 0, 0, 0.1898], ["Ca", "3a", 0, 0, 0.6758], ["Cl", "9b", 0.0149, 0.3398, 0.2613], ["Cl", "9b", 0.0948, 0.7379, 0.754]]}}, "values": {"formation_energy_eV_per_atom": -2.309, "energy_above_hull_meV_per_atom": 55, "cohesive_energy_eV_per_atom": 3.94, "band_gap_eV": 4.55, "gap_is_direct": false, "least_direct_gap_eV": 4.56, "density_g_per_cm3": 3.14, "volume_Å3_per_atom": 26.64, "magnetic_order": "none", "formation_energy_with_spin_orbit_eV_per_atom": -2.291, "band_gap_with_spin_orbit_eV": 4.3, "least_direct_gap_with_spin_orbit_eV": 4.3, "dimensions_of_bonding": 3, "is_polar": true, "nearest_neighbours_Å": {"Li–Cl": 2.64, "Ca–Cl": 2.69, "Tl–Cl": 3.03}, "neighbours": {"Li": "6 Cl (3 at 2.64 and 3 at 2.69 Å) [LiCl₆ octahedron, angles 81 to 99°]", "Tl": "6 Cl (3 at 3.03 and 3 at 3.38 Å)", "Ca1": "6 Cl (3 at 2.71 and 3 at 2.75 Å) [CaCl₆ octahedron, angles 78 to 98°]", "Ca2": "6 Cl (3 at 2.69 and 3 at 2.74 Å) [CaCl₆ octahedron, angles 79 to 97°]", "Cl1": "1 Li at 2.69 Å, 2 Ca at 2.71 and 2.74 Å and 1 Tl at 3.38 Å", "Cl2": "1 Li at 2.64 Å, 2 Ca at 2.69 and 2.75 Å and 1 Tl at 3.03 Å"}, "shortest_distances_of_other_pairs_Å": {"Li–Ca": 3.62, "Tl–Ca": 3.98}, "lowest_mixture_of_other_formulas": [{"formula": "TlCaCl3", "space_group": "Cmcm", "share_of_atoms": 0.5, "formation_energy_eV_per_atom": -2.191, "structure_is_from": "the Materials Project"}, {"formula": "CaCl2", "space_group": "Pbca", "share_of_atoms": 0.3, "formation_energy_eV_per_atom": -2.808, "structure_is_by_analogy": true}, {"formula": "LiCl", "space_group": "Fm-3m", "share_of_atoms": 0.2, "formation_energy_eV_per_atom": -2.126, "structure_is_from": "the Materials Project"}], "energy_above_that_mixture_meV_per_atom": 55}, "notes_on_the_results": {"notes": ["Through its 6 Cl, Li shares a face with 1 Ca, edges with 3 Ca, and corners with 6 Tl and 3 Ca. Through its 6 Cl, Tl shares a face with 1 Ca, edges with 3 Ca, and corners with 6 Li and 3 Ca. Through its 6 Cl, Ca1 shares a face with 1 Li, edges with 3 Tl, and corners with 3 Li and 6 Ca (Ca–Cl–Ca 130 to 154°). Through its 6 Cl, Ca2 shares a face with 1 Tl, edges with 3 Li, and corners with 3 Tl and 6 Ca (Ca–Cl–Ca 130 to 154°).", "The CaCl₂ in the mixture lies 10 meV per atom below a measured form, which is in space group Pnnm (COD 1011280).", "No moments survive from a start with parallel spins.", "The band gap is indirect, from a point near k = (0.17, 0, 1.5) to the zone-boundary point k = (0, 0, 1.5). At their nearest, the two edges' k-points lie 0.17 Å⁻¹ apart. The least direct gap lies at the zone-boundary point k = (0, 0, 1.5). Here k is in the reciprocal axes of the conventional cell."], "on_the_method": {"known_error": "On compounds with a large volume per atom in our tests, it missed measured formation enthalpies by 0.06 eV per atom and volumes by 1.7% on average. Its competing phases and elements may have used any of our builds. Put on one zero, their energies agreed within 0.13 meV per atom in nine of ten, but about one magnetic run in fifty ended in another state."}}, "run_times": {"relaxation_and_ground_state": ["The learned potential PET-MAD, first guess at the structure, which DFT may not use (10 atoms): 11 s on 4 vCPUs (Intel Xeon).", "Our DFT code, r²SCAN+rVV10 single point, 2 runs (10 atoms): 4 s (3×3×3 k-mesh) and 19 s (50 k-points, spin-polarised) on 4 vCPUs (Intel Xeon).", "Our DFT code, r²SCAN+rVV10 relaxation, 2 runs (10 atoms): 5 s (50 k-points, 6 steps) and 7 s (162 k-points, 2 steps) on 16 vCPUs.", "Our DFT code, r²SCAN+rVV10 single point with band energies, 2 runs (10 atoms, 50 k-points): 11 s (bands at 41 k-points) and 17 s (bands at 18 k-points) on 4 vCPUs (Intel Xeon).", "Our DFT code, r²SCAN+rVV10+SOC single point with band energies, 2 runs (10 atoms, 3×3×3 k-mesh): 8 s (with a search for the band edges over many further k-points) and 12 s (bands at 10 k-points) on 16 vCPUs (Intel Xeon).", "Together these used 13 vCPU-minutes."]}}